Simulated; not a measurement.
{"material": "amorphous SiO₂/largely crystalline HfO₂ with an oxide layer of 75% Ba and 25% La", "family": "dipole layers between amorphous silica and largely crystalline hafnia", "design": {"dopant": "Ba", "codopant": "La", "share": 25}, "added_cations_1e14_per_cm2": {"Ba": 5.44, "La": 1.81}, "method": "Learned potentials made this structure. NEP89 quenched the two films, and PET-MAD relaxed them, and then, with every mass set to 25 u, melted the middle of the stack at 5000 K, held it at 3200 K for 4.5 ps, cooled it to 1400 K in 9 ps and then to 100 K, and relaxed it. r²SCAN at 500 eV (PAW, Γ point, dipole correction) then relaxed it for up to 12 steps, towards 0.12 eV/Å. Atoms tagged 0 stayed where the potentials put them, and those tagged 2 moved as one body. The undoped stacks' and crystalline oxides' values were calculated beforehand in the DFT code, with the same PAW files. A threshold shift is the vacuum step of a blank, which is the same stack with a layer of HfO₂, less this stack's.", "check_against_measurements": "This method missed its check: for six elements, differences between mean shifts were 0.32 V off, where 0.25 was allowed and predicting no change gives 0.44. That supports a large change's direction, and not its size. The other quantities are unchecked. No measured shift was compared for Ba.", "limits": "There is no silicon channel, gate metal or fixed charge, and the layer was put at the interface by hand. The potentials have no explicit long-range electrostatics. PET-MAD's energies favour large dipoles more than r²SCAN's do, so it probably exaggerates differences between layers. The slab's free faces can set its gap. The melt's height is fixed by an assumed volume for each oxide, which the added thickness mostly repeats.", "note": "This is one small glass. Its step scatters from glass to glass by 0.6 to 1.2 V, depending on the layer, so only the mean of many is a prediction. A state's shares are as the DFT code divides it among the atoms, and another division would give other shares.", "zero_of_the_shifts": "The blank only adds HfO₂ to HfO₂, which should shift nothing, yet its vacuum step lies 0.26 ± 0.05 V from that of the stack with no layer, for an unknown cause. So the zero of these shifts is unsure by about that much, and those from the blank were mostly more negative than the measured ones.", "threshold_shift_of_all_cells_V": {"mean": -1.266, "standard_error": 0.076, "cells": 128, "mean_from_the_stack_with_no_layer": -1.001}, "r2SCAN": {"vacuum_step_hafnia_less_silica_eV": -0.95, "slab_gap_eV": 3.644, "highest_filled_state_shares": {"Si": 0.0, "O": 0.89, "Hf": 0.01, "La": 0.07, "Ba": 0.03}, "lowest_empty_state_shares": {"Si": 0.0, "O": 0.5, "Hf": 0.48, "La": 0.01, "Ba": 0.01}, "threshold_shift_V": 0.098, "largest_force_left_eV_per_angstrom": 0.649, "dopants": {"Ba": {"effective_coordination_number": 4.99, "oxygen_bond_angstrom": 2.706, "share_of_its_oxygens_on_Si": 0.48, "share_of_its_oxygens_on_Hf": 0.52}, "La": {"effective_coordination_number": 5.08, "oxygen_bond_angstrom": 2.427, "share_of_its_oxygens_on_Si": 0.09, "share_of_its_oxygens_on_Hf": 0.91}}, "Si_O_Si_bridges": 44, "oxygens_on_one_Si": 8, "O_O_bonds": 0}, "structure_from_the_learned_potentials": {"cell_angstrom": [10.5, 10.5, 30.0], "elements": "Si O Si O O O O O O Si O O O O Si Si O Si O Si O O O O Si O Si Si O O Si O O Si Si Si O O O Si O Si O O O Si Si Si Si O O O O O O O O O O O Si Si O O Si O O Si O O O O O O O Hf Hf O O Hf O O O Hf O O Hf O Hf O O Hf O Hf O O Hf Hf O O Hf O O Hf O O O O Hf Hf Hf O O O O O Hf O Hf O O O O O O O O Hf Hf O O O Hf Hf Hf O O O O O O Hf Hf O O La Ba La O O O Ba O O O Ba Ba O Ba Ba O", "tags": "00010100001101010001111001111001111101100101001000011001000111011110001111212111112121212121211111221211212122221112212222211211122122121222122211111111111111111", "positions_angstrom": [[9.522, 5.212, 6.575], [1.116, 10.161, 7.786], [8.882, 2.516, 6.568], [2.412, 9.144, 11.871], [2.77, 6.05, 5.743], [10.047, 1.975, 15.766], [8.828, 3.955, 5.792], [6.67, 3.954, 9.141], [2.35, 8.626, 5.861], [1.227, 9.735, 6.196], [1.424, 6.858, 12.787], [9.598, 5.467, 12.71], [7.623, 1.512, 6.301], [4.193, 8.358, 10.128], [9.323, 7.994, 6.515], [3.414, 4.44, 9.303], [2.025, 3.406, 5.48], [4.542, 7.228, 9.026], [2.175, 1.933, 7.531], [2.764, 9.134, 10.288], [8.637, 1.309, 10.638], [0.922, 1.842, 9.785], [2.101, 9.047, 14.371], [5.944, 7.46, 8.207], [6.15, 8.318, 6.827], [4.975, 10.181, 12.502], [10.323, 6.949, 12.381], [10.435, 8.144, 9.551], [2.781, 0.108, 9.603], [8.635, 5.38, 7.943], [1.447, 2.0, 6.074], [6.995, 9.801, 10.579], [6.23, 2.268, 11.087], [6.443, 9.785, 12.153], [9.413, 4.12, 11.817], [1.561, 2.822, 10.947], [1.71, 0.561, 5.353], [4.265, 3.107, 9.607], [7.018, 8.418, 12.75], [3.375, 7.465, 6.311], [9.518, 6.581, 5.733], [7.611, 1.818, 11.808], [7.717, 8.217, 6.407], [4.315, 5.75, 9.67], [3.365, 7.484, 7.936], [2.111, 4.739, 6.457], [2.51, 8.107, 13.144], [8.258, 4.146, 8.918], [6.875, 0.624, 7.468], [3.033, 4.495, 7.752], [9.944, 7.774, 8.021], [8.293, 3.138, 12.531], [2.501, 2.191, 12.045], [5.924, 9.937, 6.92], [8.842, 2.826, 8.166], [9.712, 9.517, 10.057], [4.935, 7.755, 5.856], [0.576, 4.932, 6.955], [10.242, 9.147, 5.827], [1.536, 8.283, 9.63], [8.348, 10.361, 9.906], [5.794, 2.664, 9.577], [5.98, 1.523, 8.46], [10.087, 7.096, 10.767], [4.788, 6.829, 14.779], [0.281, 3.294, 11.872], [9.709, 8.06, 13.356], [1.67, 0.915, 8.683], [10.326, 1.927, 6.197], [8.086, 10.448, 8.313], [2.124, 4.228, 10.277], [3.884, 7.286, 13.429], [5.492, 10.065, 17.174], [6.712, 6.253, 18.792], [1.379, 4.6, 24.642], [1.406, 10.229, 19.179], [8.384, 6.045, 23.112], [1.315, 8.788, 20.82], [8.386, 6.139, 20.972], [10.15, 7.676, 20.325], [8.352, 8.419, 19.849], [1.333, 0.986, 20.967], [6.627, 2.209, 22.636], [10.076, 2.13, 20.507], [1.372, 2.156, 24.58], [4.81, 6.596, 21.007], [3.128, 3.452, 24.219], [1.439, 3.489, 20.385], [6.629, 3.459, 24.223], [1.665, 0.02, 17.133], [4.882, 9.85, 24.639], [3.245, 2.417, 20.553], [10.126, 7.452, 22.621], [3.003, 7.534, 20.468], [8.405, 1.083, 21.012], [1.362, 6.241, 20.926], [7.989, 8.276, 14.48], [4.833, 10.478, 18.953], [6.632, 10.179, 22.826], [8.385, 9.857, 24.637], [6.63, 2.31, 20.52], [3.132, 4.923, 22.827], [2.901, 6.276, 18.843], [6.693, 7.382, 20.552], [10.128, 10.178, 22.815], [6.48, 1.342, 18.858], [3.127, 2.202, 22.631], [8.308, 6.918, 15.869], [4.882, 0.793, 23.117], [10.132, 8.706, 24.205], [1.38, 0.79, 23.104], [10.121, 2.206, 22.625], [0.201, 8.702, 18.632], [10.149, 5.974, 18.827], [7.895, 3.987, 17.453], [8.38, 2.164, 24.588], [4.882, 6.041, 23.116], [4.912, 3.464, 20.124], [3.133, 8.704, 24.209], [6.642, 7.457, 22.63], [3.135, 7.45, 22.626], [3.134, 10.175, 22.818], [4.876, 4.602, 24.647], [5.901, 7.948, 15.202], [1.749, 3.832, 17.567], [1.381, 7.409, 24.574], [4.89, 0.998, 20.987], [1.213, 1.966, 16.778], [8.328, 5.089, 18.972], [8.392, 7.413, 24.587], [6.631, 4.929, 22.833], [8.09, 9.764, 15.732], [8.38, 0.797, 23.11], [1.381, 6.036, 23.108], [1.413, 5.023, 19.112], [4.875, 2.159, 24.593], [8.412, 3.462, 20.152], [4.887, 7.41, 24.585], [8.381, 4.607, 24.644], [10.131, 4.923, 22.823], [5.804, 8.889, 19.634], [6.637, 8.707, 24.215], [10.127, 3.453, 24.215], [1.383, 9.85, 24.63], [2.392, 2.126, 15.168], [7.813, 1.531, 16.776], [3.191, 4.141, 13.653], [7.132, 8.403, 17.472], [7.406, 0.591, 12.827], [6.219, 2.419, 15.662], [3.207, 9.144, 19.177], [4.806, 4.541, 17.453], [3.165, 1.322, 18.922], [3.722, 6.506, 15.963], [8.957, 4.424, 10.327], [4.525, 0.365, 14.892], [7.759, 4.535, 14.926], [5.437, 5.38, 14.412], [1.565, 7.886, 16.576], [0.745, 0.703, 13.557], [0.02, 1.411, 18.725]]}, "structure_after_r2SCAN": {"cell_angstrom": [10.5, 10.5, 30.0], "elements": "Si O Si O O O O O O Si O O O O Si Si O Si O Si O O O O Si O Si Si O O Si O O Si Si Si O O O Si O Si O O O Si Si Si Si O O O O O O O O O O O Si Si O O Si O O Si O O O O O O O Hf Hf O O Hf O O O Hf O O Hf O Hf O O Hf O Hf O O Hf Hf O O Hf O O Hf O O O O Hf Hf Hf O O O O O Hf O Hf O O O O O O O O Hf Hf O O O Hf Hf Hf O O O O O O Hf Hf O O La Ba La O O O Ba O O O Ba Ba O Ba Ba O", "tags": "00010100001101010001111001111001111101100101001000011001000111011110001111212111112121212121211111221211212122221112212222211211122122121222122211111111111111111", "positions_angstrom": [[9.522, 5.212, 6.575], [1.116, 10.161, 7.786], [8.882, 2.516, 6.568], [2.443, 9.028, 11.9], [2.77, 6.05, 5.743], [9.951, 1.387, 15.726], [8.828, 3.955, 5.792], [6.67, 3.954, 9.141], [2.35, 8.626, 5.861], [1.227, 9.735, 6.196], [1.268, 6.739, 12.598], [9.435, 5.457, 12.687], [7.623, 1.512, 6.301], [4.197, 8.366, 10.116], [9.323, 7.994, 6.515], [3.394, 4.424, 9.316], [2.025, 3.406, 5.48], [4.542, 7.228, 9.026], [2.175, 1.933, 7.531], [2.752, 9.104, 10.307], [8.634, 1.338, 10.563], [0.868, 1.849, 9.72], [1.864, 8.684, 14.347], [5.944, 7.46, 8.207], [6.15, 8.318, 6.827], [4.982, 10.436, 12.479], [10.175, 6.902, 12.302], [10.412, 8.134, 9.549], [2.754, 0.08, 9.613], [8.635, 5.38, 7.943], [1.447, 2.0, 6.074], [7.007, 9.803, 10.608], [6.238, 2.254, 11.082], [6.42, 9.884, 12.177], [9.374, 4.096, 11.815], [1.495, 2.766, 10.944], [1.71, 0.561, 5.353], [4.268, 3.1, 9.618], [6.742, 8.482, 12.849], [3.375, 7.465, 6.311], [9.518, 6.581, 5.733], [7.65, 1.796, 11.77], [7.717, 8.217, 6.407], [4.293, 5.747, 9.652], [3.365, 7.484, 7.936], [2.111, 4.739, 6.457], [2.377, 7.855, 13.079], [8.258, 4.146, 8.918], [6.875, 0.624, 7.468], [3.033, 4.495, 7.752], [9.944, 7.774, 8.021], [8.259, 3.122, 12.519], [2.325, 1.919, 11.968], [5.924, 9.937, 6.92], [8.842, 2.826, 8.166], [9.722, 9.526, 10.064], [4.935, 7.755, 5.856], [0.576, 4.932, 6.955], [10.242, 9.147, 5.827], [1.511, 8.255, 9.663], [8.35, 10.358, 9.902], [5.796, 2.67, 9.566], [5.98, 1.523, 8.46], [9.946, 7.061, 10.692], [4.555, 6.347, 14.652], [0.246, 3.302, 11.866], [9.543, 8.0, 13.277], [1.67, 0.915, 8.683], [10.326, 1.927, 6.197], [8.086, 10.448, 8.313], [2.112, 4.152, 10.275], [3.798, 7.123, 13.361], [5.103, 9.164, 17.207], [6.288, 5.629, 18.642], [0.889, 3.853, 24.569], [0.916, 9.486, 19.135], [7.895, 5.298, 23.039], [0.821, 8.046, 20.759], [7.889, 5.401, 20.889], [9.702, 6.928, 20.271], [7.906, 7.692, 19.827], [0.855, 0.253, 20.908], [6.138, 1.463, 22.563], [9.606, 1.413, 20.443], [0.883, 1.41, 24.506], [4.327, 5.831, 20.913], [2.638, 2.706, 24.145], [0.946, 2.772, 20.325], [6.139, 2.713, 24.149], [1.263, -0.769, 17.119], [4.392, 9.104, 24.566], [2.768, 1.691, 20.469], [9.636, 6.705, 22.548], [2.539, 6.814, 20.405], [7.919, 0.372, 20.931], [0.902, 5.502, 20.847], [7.824, 7.964, 14.47], [4.391, 9.743, 18.919], [6.142, 9.432, 22.752], [7.895, 9.11, 24.563], [6.156, 1.551, 20.417], [2.642, 4.177, 22.754], [2.412, 5.6, 18.758], [6.177, 6.639, 20.494], [9.639, 9.432, 22.742], [6.014, 0.666, 18.711], [2.637, 1.456, 22.558], [8.441, 6.644, 15.822], [4.393, 0.047, 23.043], [9.642, 7.959, 24.132], [0.89, 0.044, 23.031], [9.631, 1.459, 22.552], [-0.319, 7.979, 18.562], [9.697, 5.222, 18.753], [7.619, 3.482, 17.261], [7.891, 1.417, 24.515], [4.393, 5.295, 23.042], [4.426, 2.748, 20.074], [2.644, 7.958, 24.136], [6.153, 6.711, 22.557], [2.646, 6.704, 22.553], [2.644, 9.428, 22.745], [4.386, 3.856, 24.574], [5.92, 7.22, 15.073], [1.558, 3.12, 17.584], [0.892, 6.662, 24.501], [4.418, 0.27, 20.9], [1.087, 1.217, 16.78], [7.875, 4.415, 18.918], [7.902, 6.667, 24.514], [6.142, 4.183, 22.76], [7.792, 9.376, 15.752], [7.89, 0.051, 23.037], [0.892, 5.29, 23.035], [0.963, 4.308, 19.057], [4.385, 1.413, 24.519], [7.913, 2.714, 19.972], [4.398, 6.663, 24.512], [7.892, 3.861, 24.57], [9.641, 4.177, 22.749], [5.403, 8.255, 19.718], [6.148, 7.96, 24.142], [9.638, 2.707, 24.141], [0.893, 9.104, 24.556], [2.332, 1.249, 15.246], [7.532, 1.127, 16.596], [4.16, 2.538, 13.559], [7.035, 7.888, 17.579], [7.485, 0.578, 12.784], [5.956, 1.865, 15.374], [2.764, 8.44, 19.204], [4.216, 4.214, 17.361], [2.688, 0.593, 18.836], [3.492, 6.237, 15.873], [8.954, 4.398, 10.32], [4.256, -0.656, 14.966], [7.522, 4.351, 14.926], [5.061, 4.855, 14.278], [0.973, 7.295, 16.38], [0.629, 0.436, 13.446], [-0.425, 0.68, 18.681]]}, "run_times": ["melt and quench of 2 cells with the learned potential PET-MAD, 64 runs (161 atoms): 2,527 to 5,559 s each on 4 vCPUs (AMD EPYC, Intel Xeon).", "r²SCAN relaxation, 128 runs (161 atoms): 138 to 1,475 s each on 16 vCPUs (AMD EPYC, Intel Xeon).", "HSE06 single point, 4 runs (161 atoms): 414 to 770 s each on 16 vCPUs (AMD EPYC, Intel Xeon)."]}